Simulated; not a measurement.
{"property": "adsorption energy", "adsorbate": "W(CO)6", "adsorbate_name": "hexacarbonyltungsten", "adsorbate_formula": "C6O6W", "surface": "bare β-Ga₂O₃(010)", "series": ["Adsorption of compounds of W on bare β-Ga₂O₃(010), changing the ligands", "Adsorption of W(CO)6 on bare oxides, changing the oxide", "Adsorption of W(CO)6 on β-Ga₂O₃(010), changing how the surface is ended"], "definition": "The energy of the slab with one adsorbate, less those of the relaxed clean slab and the free adsorbate, so that a negative one means binding. It has no zero-point, thermal or spin–orbit term.", "method": "Plane-wave PAW DFT, with a dipole correction and Gaussian smearing of 0.01 eV, extrapolated to none. r²SCAN+rVV10 relaxed the slabs at a cutoff of 570 eV with the Γ point. rev-vdW-DF2, RPBE-D3, HSE06-D3 and ωB97M-V are self-consistent single points on those structures, at 510 eV (570 for ωB97M-V). D3 is the dftd3 library's, with zero damping for RPBE and Becke–Johnson damping for HSE06. The free adsorbate is in a box, at Γ, relaxed from a conformer that the learned potential OrbMol chose. The DFT code's cutoffs are the middle of a smooth edge, and its single points have its search for lower electronic states. The slab's runs have no spin, and that with the adsorbate was tested for a magnetic state.", "slab": "The slab was cut from the bulk crystal, with 6 planes, of which the lowest 2 are held. Its back is bare and relaxed. Its cell has 48 Ga and 72 O, and one adsorbate on one side, which is 0.73 per nm².", "search": "The learned potential PET-MAD with D3 and another learned potential proposed poses from 240 starts and 64 further moves. DFT took a few steps in 10 trials, and went on to relax 2. The search was for the whole molecule, and didn't look for its reactions, whose products may lie much lower. Starts were put in contact, so a barrier may lie between the gas and a structure here.", "known_errors": "Against 25 measured energies of small molecules on bare MgO, TiO₂ and ZnO, r²SCAN+rVV10 passed our check. It missed them by 0.12 eV on average (20% of their mean), always binding too strongly, and changes between like cases by 0.08 eV (23%). The other methods' errors in the energies were 9% in rev-vdW-DF2, 17% in RPBE-D3, 24% in HSE06-D3 and 19% in ωB97M-V. None of those adsorbates had W, so this case counts as unchecked. In 76 adsorptions of molecules on silicon and, less often, its oxide and nitride, mostly weak ones, the mean differences from our values corrected to CCSD(T) were 8% (0.05 eV) for r²SCAN+rVV10, 10% for rev-vdW-DF2, 12% for ωB97M-V, 15% for RPBE-D3 and 17% for HSE06-D3. In 70 random cases, two searches that were at least as thorough as this one differed by over 0.05 eV in five (by up to 1.2 eV, or about 50%), and in a sixth only one of them found a minimum with the molecule whole. So a lower structure is missed in a few per cent or more. In 25 cases, 1.3 to 2 times the area moved the energy by 0.02 eV on average (1%), and 0.19 at most. In 27 cases on nine crystalline faces, a slab half as thick again moved it by 0.01 eV on average (1%) and 0.08 at most, but on rutile TiO₂(110) the thickness moved it by up to 0.3 eV (12%).", "notes": ["The energies here count from a higher, metastable form."], "adsorption_energy_eV": {"r²SCAN+rVV10": -1.73, "rev-vdW-DF2": -1.16, "RPBE-D3": -0.71, "HSE06-D3": -1.73, "ωB97M-V": -1.79}, "agreement": "The 5 functionals agree on the sign. They span 1.08 eV, or 62% of r²SCAN+rVV10's value.", "log10_of_the_desorption_rate_per_s": {"about": "Only an estimate, which takes the binding energy for the barrier. Its prefactor of 1e16 per second is assumed, and could be off by two or three powers of ten. Each 0.1 eV of error in the energy is about another, and r²SCAN+rVV10 mostly binds too strongly, so the true rate is probably higher, and may lie outside the range. A reaction may come first.", "150 °C": {"r²SCAN+rVV10": -5, "range_over_the_functionals": [-5, 8]}, "300 °C": {"r²SCAN+rVV10": 1, "range_over_the_functionals": [0, 10]}}, "in_r²SCAN+rVV10": {"geometry": {"about": "A bond here is a distance within 0.4 Å of the sum of two covalent radii, or 0.3 Å with H.", "binding": "Its W is bonded to 1 Ga of the surface; 1 of its C is bonded to 1 O of the surface; 2 of its O are each bonded to 1 Ga of the surface.", "bonds_to_the_surface": {"adsorbate W (which had bonds to 6 C) to surface Ga (which had bonds to 3 O)": {"ang": [2.75], "bond_index_ICOBI": [0.29]}, "adsorbate C (which had bonds to 1 O and 1 W) to surface O (which had bonds to 2 Ga)": {"ang": [1.34], "bond_index_ICOBI": [1.19]}, "adsorbate O (which had bonds to 1 C) to surface Ga (which had bonds to 3 O)": {"ang": [1.98, 2.17], "bond_index_ICOBI": [0.4, 0.25]}}, "height_of_its_lowest_C_over_the_outermost_O_ang": 1.16, "its_most_changed_bonds_free_and_adsorbed_ang": {"W–C": [[2.048, 2.249], [2.048, 1.983], [2.048, 2.095], [2.048, 2.079]], "C–O": [[1.142, 1.252], [1.142, 1.172], [1.142, 1.134], [1.142, 1.135]]}, "angles_free_and_adsorbed_deg": {"at its bonded C": [[179.9], [122.0]]}, "largest_move_in_the_slab_but_for_H_ang": {"Ga": 0.6}, "shortest_distance_to_its_periodic_images_ang": 5.86}, "parts_of_the_energy_eV": {"straining_the_slab": 1.87, "straining_the_adsorbate": 1.99, "between_its_periodic_images_without_the_slab": 0.0, "joining_the_two_in_those_shapes": -5.59}, "rVV10's_term_within_the_whole_eV": -0.65, "bader_charges_e": {"net_on_the_adsorbate's_atoms": 0.15, "at_its_closest_bonds_before_and_after": {"adsorbate W (which had bonds to 6 C)": [1.63, 1.57], "adsorbate C (which had bonds to 1 O and 1 W)": [0.9, 1.23], "surface O (which had bonds to 2 Ga)": [-1.24, -1.23], "adsorbate O (which had bonds to 1 C)": [-1.17, -1.27]}}, "dipole_of_the_free_adsorbate_debye": 0.0, "shift_of_the_vacuum_level_on_adsorption_eV": -0.72, "other_relaxed_structures": [{"binding": "1 of its C is bonded to 1 O of the surface; 3 of its O are each bonded to 1 Ga of the surface. Within the slab 1 Ga–O bond opened and 1 Ga–O bond formed.", "closest_bonds": ["adsorbate C (which had bonds to 1 O and 1 W) to surface O (which had bonds to 3 Ga), 1.30 Å", "adsorbate O (which had bonds to 1 C) to surface Ga (which had bonds to 4 O), 1.87 Å"], "energy_from_the_same_zero_eV": -1.32}], "structure": {"about": "In Å, from the slab's nearest atom, with z along the outward normal.", "cell_ang": [[11.595, 0.0, 0.0], [-2.913, 11.854, 0.0], [0.0, 0.0, 29.0]], "adsorbate": ["W -1.42 -1.04 2.57", "C -0.98 -3.07 2.61", "O -0.77 -4.18 2.73", "C 0.22 -0.68 3.82", "O 1.10 -0.51 4.52", "C -2.47 -1.11 4.31", "O -3.07 -1.13 5.28", "C 0.21 -0.82 1.04", "O 1.27 -1.50 1.09", "C -3.17 -1.56 1.80", "O -4.24 -1.91 1.47", "C -1.80 0.96 2.44", "O -2.01 2.08 2.33"], "nearest_atoms_of_the_slab": ["O 0.00 0.00 0.00", "Ga 1.30 -2.91 -0.30", "Ga -4.56 -3.04 -0.35", "Ga -1.88 -0.60 -0.10", "O 1.37 -1.70 -1.72", "O 2.62 0.65 -0.15", "O -3.01 -3.96 -0.14", "O -0.29 -3.66 -0.16", "O -3.17 0.65 -0.21", "O -6.16 -3.67 -0.12", "Ga -3.05 2.48 -0.54", "Ga 1.24 0.20 -1.69", "O -4.41 -1.72 -1.63", "O 2.79 -3.93 -0.17", "O -5.81 0.33 -0.10", "O -1.71 -1.62 -1.60", "O -3.12 4.20 -0.12", "Ga 4.18 -0.21 -0.45", "Ga -4.67 0.23 -1.58", "O -0.19 4.37 -0.11", "O 4.04 -1.58 -1.65"]}}, "orbital_levels_from_the_vacuum_eV": {"about": "A thin slab's edges differ from a thick crystal's, and may be those of either face. An empty level within 1.2 eV of the vacuum is left out.", "r²SCAN+rVV10": {"clean_slab_over_the_whole_zone": {"highest_filled": -6.41, "lowest_empty": -4.49}, "free_adsorbate": {"highest_filled": -6.6, "lowest_empty": -2.74}, "with_the_adsorbate_on_the_mesh": {"highest_filled": -5.7, "lowest_empty": -3.73, "shares_of_those_on_the_adsorbate": [0.0, 0.31]}}, "HSE06": {"clean_slab_over_the_whole_zone": {"highest_filled": -7.19, "lowest_empty": -4.08}, "free_adsorbate": {"highest_filled": -6.92, "lowest_empty": -2.38}, "with_the_adsorbate_on_the_mesh": {"highest_filled": -6.47, "lowest_empty": -3.33, "shares_of_those_on_the_adsorbate": [0.0, 0.47]}}}, "runs_below": "They are those on the slab with its adsorbate, and any that ran out of memory. The references' had like inputs, and are left out with their warnings. The first steps were stopped after six on purpose, which the DFT code can call a failure.", "run_times": ["relaxations with a learned potential, and not DFT (133 atoms): 48 s on one shared H100.", "search for poses with the learned potential PET-MAD-S 1.6.0 and D3 (133 atoms): 1,474 s on 16 vCPUs (AMD EPYC).", "r²SCAN+rVV10 first steps from several poses in the DFT code, 3 runs (133 atoms): 174 to 1,081 s each on 8 vCPUs (AMD EPYC, Intel Xeon).", "r²SCAN+rVV10 relaxation, 2 runs (133 atoms): 195 to 294 s each on 8 vCPUs (AMD EPYC).", "r²SCAN+rVV10 single point, 2 runs (133 atoms): 439 to 1,074 s each on 8 vCPUs (AMD EPYC, Intel Xeon).", "rev-vdW-DF2 and RPBE single points (133 atoms): 55 s on 8 vCPUs (AMD EPYC).", "HSE06 single point (133 atoms): 419 s on 8 vCPUs (AMD EPYC).", "ωB97M-V single point (133 atoms): 3,811 s on 8 vCPUs (Intel Xeon)."]}